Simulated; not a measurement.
{"formula": "Li2BaAsH", "space_group": "Cmcm", "property": "relaxed structure and formation energy", "method": {"name": "r²SCAN", "program": "dft", "known_error": "On compounds other than oxides and halides in our tests, it missed measured formation enthalpies by 0.06 eV per atom and volumes by 1.6% on average. Its competing phases and elements may have used any of our builds. Put on one zero, their energies agreed within 0.13 meV per atom in nine of ten, but about one magnetic run in fifty ended in another state."}, "notes": ["A learned potential took the relaxation's first steps, and DFT finished it. No distortion of lower symmetry was looked for, except any that an order of spins or orbitals brings, so the crystal may be unstable against one.", "The hull is built from a list of measured and predicted phases of these elements, in the same method. Most of those were relaxed by a learned potential and then loosely by DFT, which in a few left the potential's cell as it was.", "The formation energy leaves out zero-point energy, which matters with so much hydrogen.", "The formation energy is relative to bcc Li, bcc Ba, black As (not its usual form) and H₂ molecules.", "Our list of phases has no other structure of this formula, so none was compared.", "The gap in r²SCAN is typically 20 to 30% too narrow, by our tests."], "values": {"formation_energy_eV_per_atom": -0.91, "energy_above_hull_meV_per_atom": 0, "cohesive_energy_eV_per_atom": 2.99, "band_gap_eV": 1.51, "gap_is_direct": true, "least_direct_gap_eV": 1.51, "density_g_per_cm3": 4.01, "volume_Å3_per_atom": 18.79, "magnetic_order": "none", "dimensions_of_bonding": 3, "is_polar": false, "nearest_neighbours_Å": {"Li–H": 2.02, "Li–As": 2.64, "Ba–H": 2.96}, "neighbours": {"Li": "1 H at 2.02 Å and 3 As (2 at 2.64 and 1 at 2.69 Å) [LiHAs₃ tetrahedron, uneven bonds]", "Ba": "4 H at 2.96 Å, 3 As (1 at 3.28 and 2 at 3.39 Å) and 6 Li (4 at 3.38 and 2 at 3.39 Å) [2 more As at 4.03 Å]", "As": "6 Li (4 at 2.64 and 2 at 2.69 Å) and 3 Ba (1 at 3.28 and 2 at 3.39 Å)", "H": "2 Li at 2.02 Å (180° apart) and 4 Ba at 2.96 Å"}, "shortest_distances_of_other_pairs_Å": {"Li–Li": 2.73, "Ba–Ba": 3.98}, "lowest_mixture_of_other_formulas": [{"formula": "Li4BaAs2", "space_group": "R-3m", "share_of_atoms": 0.467, "formation_energy_eV_per_atom": -0.99, "structure_is_from": "OQMD"}, {"formula": "LiBaH3", "space_group": "Pm-3m", "share_of_atoms": 0.333, "formation_energy_eV_per_atom": -0.627, "structure_is_from": "the Materials Project"}, {"formula": "LiBaAs", "space_group": "P6_3/mmc", "share_of_atoms": 0.2, "formation_energy_eV_per_atom": -1.184, "structure_is_by_analogy": true}], "energy_above_that_mixture_meV_per_atom": -2}, "structure": {"cell": {"a": 4.389, "b": 11.716, "c": 7.308}, "sites": [["Li", "8f", 0, 0.1675, 0.0635], ["Ba", "4c", 0, 0.4327, 0.25], ["As", "4c", 0, 0.7126, 0.25], ["H", "4a", 0, 0, 0]], "relaxed_in": "r²SCAN", "before_relaxation": {"source": "a calculated one from the Alexandria database", "space_group": "Cmcm", "cell": {"a": 4.413, "b": 11.748, "c": 7.337}, "sites": [["Li", "8f", 0, 0.1663, 0.0636], ["Ba", "4c", 0, 0.4323, 0.25], ["As", "4c", 0, 0.7123, 0.25], ["H", "4a", 0, 0, 0]]}}, "notes_on_the_results": {"notes": ["Through its 3 As and 1 H, Li shares edges with 3 Li and 5 Ba, and corners with 10 Li (Li–H/As–Li 113 to 180°) and 3 Ba. Through its 3 As and 4 H, Ba shares faces with 2 Ba, edges with 10 Li and 2 Ba, and corners with 6 Li and 8 Ba.", "The relaxed crystal is itself among the listed phases, one from Alexandria.", "No moments survive from a start with parallel spins.", "The band gap is direct, at the zone-boundary point k = (0, 1, 0). Here k is in the reciprocal axes of the conventional cell."]}, "run_times": {"relaxation_and_ground_state": ["The learned potential PET-MAD, first guess at the structure, which DFT may not use (10 atoms): 11 s on 4 vCPUs (Intel Xeon).", "r²SCAN single point, 2 runs (10 atoms): 7 s (48 k-points, spin-polarised) and 9 s (240 k-points) on 4 vCPUs (AMD EPYC).", "r²SCAN relaxation (10 atoms, 48 k-points, 5 steps): 7 s on 4 vCPUs (AMD EPYC).", "r²SCAN single point with band energies, 2 runs (10 atoms, 48 k-points): 6 s (bands at 9 k-points) and 20 s (bands at 76 k-points) on 4 vCPUs.", "Together these used 4.0 vCPU-minutes."]}}